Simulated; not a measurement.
{"formula": "RbCrSnO4", "space_group": "Pm", "property": "refractive index and optical absorption", "method": {"name": "r²SCAN+U by independent particles, moved to HSE06's gap, without excitons, local fields, phonons or spin–orbit coupling", "program": "dft", "known_error": "We have no test on magnets, and in our tests on 54 other crystals with direct gaps over 1.2 eV, it missed the refractive index measured below the gap by 3% on average."}, "notes": ["In a magnet one shift for all transitions is crude, and those within an ion's own shell, which colour many such crystals, are missing.", "The onsets share the error of HSE06's gap. In our tests on 44 magnetic insulators of 3d metals, HSE06 missed the measured gap, mostly an edge of absorption, by 0.7 eV on average, and was usually too wide.", "The remaining notes are on the crystal's structure and ground state.", "In our tests on oxides, the gap in r²SCAN with a U missed measured ones by 0.5 eV on average, and was about as often too wide as too narrow.", "r²SCAN+U can choose the wrong magnetic order, or give one to a crystal that really has none."], "values": {"refractive_index_at_long_wavelengths": 1.82, "electronic_permittivity": 3.3, "refractive_index_at_589_nm": 1.85, "refractive_index_at_589_nm_by_polarisation": {"perpendicular to the ab plane": 1.75, "along a": 1.89, "along b": 1.91}, "birefringence_at_long_wavelengths": 0.142, "birefringence_at_589_nm": 0.156, "abbe_number": 34, "onset_of_direct_absorption_at_1_per_μm_eV": 4.85, "onset_above_band_gap_eV": 0.67, "onset_of_direct_absorption_at_10_per_μm_eV": 5.13, "direct_absorption_at_589_nm_per_μm": 0, "efficiency_of_an_ideal_solar_cell_0.5_μm_thick_by_direct_absorption_percent": 0.0}, "structure": {"cell": {"a": 5.263, "b": 3.136, "c": 6.828, "beta": 104.09}, "sites": [["Rb", "1a", 0, 0, 0], ["Cr", "1a", 0.1417, 0, 0.507], ["Sn", "1b", 0.6367, 0.5, 0.4932], ["O", "1a", 0.5216, 0, 0.6562], ["O", "1a", 0.7659, 0, 0.3404], ["O", "1b", 0.0254, 0.5, 0.6542], ["O", "1b", 0.2458, 0.5, 0.3501]], "relaxed_in": "r²SCAN+U (U = 1 eV on Cr)", "starting_structure": "a calculated one, made by putting other elements into a structure from the Materials Project or the Crystallography Open Database and relaxing it with the learned potential PET-OMat"}, "ground_state": {"method": "r²SCAN+U", "program": "dft", "energy_above_hull_meV_per_atom": 4, "magnetic_order": "antiferromagnetic"}, "notes_on_the_results": {"notes": ["Every transition is moved up by 1.22 eV, which makes the least direct gap 4.30 eV, as in HSE06. The band gap in HSE06 is 4.18 eV, and without phonons nothing is absorbed between the two.", "The transition across r²SCAN+U's least direct gap is forbidden or nearly so: its Kane energy 2|p|²/m is under 0.01 eV. The first transition at that point whose mean Kane energy is 1 eV or more lies 1.12 eV higher.", "Direct absorption that is under 1 per μm, but can still matter in a thick piece, begins at the least direct gap of 4.30 eV.", "Some polarisation reaches 1 per μm at 4.72 eV, and at 4.95 eV all of them do, a spread of 0.23 eV. The first polarisation lies along a and the last along b, 90° apart.", "Up to 11 eV, the mean ε₂, smoothed by 0.1 eV, has peaks of 0.80 at 5.4 eV, 2.9 at 6.2 eV, 4.7 at 7.6 eV and 3.0 at 9.1 eV."]}, "run_times": {"this_property": ["HSE06 single point with band energies (14 atoms, 36 k-points, bands at 8 k-points, spin-polarised): 38 s on 16 vCPUs (Intel Xeon).", "r²SCAN+U single point with independent-particle optics (14 atoms, 168 k-points, 84-point k-mesh for the optics, 117 bands, k·p interpolation between the k-points, spin-polarised): 59 s on 16 vCPUs (AMD EPYC).", "r²SCAN+U single point with independent-particle optics (14 atoms, 168 k-points, 1 k-point for the optics, 34 empty bands, spin-polarised): 22 s on 16 vCPUs (AMD EPYC).", "Together these used 32 vCPU-minutes."]}}